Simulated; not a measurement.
{"formula": "CaPtF6", "space_group": "C2/m", "property": "spin–orbit splittings at the band edges", "method": {"name": "r²SCAN with spin–orbit coupling", "program": "dft", "known_error": "In our tests on 11 semiconductors with no atom heavier than tellurium, r²SCAN's split-off energies were typically 5% under the measured ones (in Carrier and Wei, arXiv:cond-mat/0403409), while its gaps are usually too narrow, and its spin splittings have had only one test against measurement (Sakano et al., arXiv:1205.3005)."}, "notes": ["The bands, and so the gap, were made self-consistent with spin–orbit coupling, with no atom moved.", "The crystal has an inversion, which with time reversal keeps every level twofold, so no band's spins are split.", "Coordinates of k are in the reciprocal axes of the conventional cell.", "The remaining notes are on the crystal's structure and ground state.", "In our tests on compounds of Rh, Ir, Pd, Pt or Au with oxygen or a halogen, the gap in r²SCAN was typically 30 to 50% narrower than HSE06's, which may itself be too wide.", "With spin–orbit coupling a gap in r²SCAN is usually too narrow, so it needn't be nearer the real one than the gap without."], "caution": "Some of these results are doubtful; see the notes after them.", "values": {"r²SCAN_gap_without_the_coupling_eV": 3.16, "r²SCAN_gap_with_the_coupling_eV": 2.96, "valence_top_at": "near k = (0, 0.67, 0)", "conduction_bottom_at": "zone-boundary point k = (0.5, 0.5, −0.5)", "valence_spin_splitting_meV": 0, "valence_spin_splitting_coefficient_α_eV_Å": 0, "conduction_spin_splitting_meV": 0, "conduction_spin_splitting_coefficient_α_eV_Å": 0}, "structure": {"cell": {"a": 9.619, "b": 5.907, "c": 5.579, "beta": 124.6}, "sites": [["Ca", "2a", 0, 0, 0], ["Pt", "2d", 0, 0.5, 0.5], ["F", "4i", 0.2705, 0, 0.3973], ["F", "8j", 0.0618, 0.2679, 0.7894]], "relaxed_in": "r²SCAN", "starting_structure": "a calculated one from the Alexandria database"}, "ground_state": {"method": "r²SCAN", "program": "dft", "energy_above_hull_meV_per_atom": 10, "magnetic_order": "none"}, "notes_on_the_results": {"notes": ["Without the coupling, the valence edge at the zone-boundary point k = (1, 0, 0) has three levels within 394 meV. With it, the second pair of levels there lies 613 meV lower than the first, and the third 881 meV lower. The closest fit to one threefold level has a split-off energy of 695 meV, with the reverse of the coupling's sign in p orbitals. That doesn't count as a value, since levels so far apart may be unrelated, and fit by chance.", "Without the coupling, the conduction edge isn't a threefold level that lies clear of the other bands, so it gets no split-off energy.", "The remaining notes are on the crystal's structure and ground state.", "The crystal's relaxation moved far from the starting structure.", "The crystal lies 10 meV per atom above another structure of this formula, a measured one (COD 1536602) in space group R-3."]}, "run_times": {"this_property": ["r²SCAN+SOC single point with band energies (8 atoms, 4×4×4 k-mesh, with a search for the band edges over many further k-points): 7 s on 16 vCPUs (AMD EPYC)."]}}